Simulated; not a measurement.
{"formula": "Mg6Sb2N", "space_group": "Fm-3m", "property": "plasma frequency and Fermi velocity", "method": {"name": "r²SCAN", "program": "The DFT code and BoltzTraP2 26.3.1", "known_error": "In our tests on 28 metals, its plasma frequencies missed the measured ones by 13% in the median and were mostly too high, most of all in the magnets Fe and FeSn, at 1.7 and 2.6 times the measured."}, "notes": ["BoltzTraP2 interpolated the bands from 120 irreducible k-points. The sums over the Fermi surface are at 300 K, without spin–orbit coupling. The plasma frequency is Drude's, unscreened. All electrons are taken to have one mean free path λ, which isn't calculated. Correlations that make electrons heavier are left out."], "structure": {"cell": {"a": 8.866}, "sites": [["Mg", "24e", 0.2432, 0, 0], ["Sb", "8c", 0.25, 0.25, 0.25], ["N", "4a", 0, 0, 0]], "relaxed_in": "r²SCAN", "starting_structure": "a calculated one from the Alexandria database"}, "values": {"plasma_frequency_eV": 3.43, "rms_fermi_velocity_1e5_m_per_s": 4.07, "resistivity_times_mean_free_path_1e-16_ohm_m2": 20.4}, "ground_state": {"method": "r²SCAN", "program": "dft", "energy_above_hull_meV_per_atom": 112, "magnetic_order": "none"}, "notes_on_the_results": {"notes": ["On their own k-mesh, these sums have 0.53 states per eV and atom at the Fermi level."]}, "run_times": {"this_property": ["r²SCAN single point with band energies, 3 runs (9 atoms, 7×7×7 k-mesh): from 6 s (bands at 22 k-points) to 16 s (bands at 120 k-points) on 4 vCPUs (AMD EPYC), summing to 31 s.", "r²SCAN single point with band energies, 2 runs (9 atoms, 7×7×7 k-mesh, bands at 320 k-points): 9 to 11 s each on 16 vCPUs (AMD EPYC).", "BoltzTraP2, band interpolation and Boltzmann transport, 3 runs (9 atoms, 5 bands): from 6 s (22 irreducible k-points) to 8 s (120 irreducible k-points) on 4 vCPUs (AMD EPYC), summing to 21 s.", "Together these used 8.8 vCPU-minutes."]}}